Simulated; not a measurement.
{"formula": "Ca5Pt2Au", "space_group": "I4/mcm", "property": "Mössbauer parameters", "of": {"nucleus": "197Au"}, "method": {"name": "r²SCAN", "program": "dft", "known_error": "Those of linear gold(I) were 11 to 38% too small, and those of square-planar gold(III) up to 1.9 mm/s off, most of all where the measured one is near zero."}, "notes": ["Spin–orbit coupling is left out, which can move the gradients at and beside Pt and Au. In our tests it moved some heavy elements' by next to nothing, and Bi's in Bi₂Se₃ by over half.", "The line was fitted to shifts from −1.47 to +2.45 mm/s, so one outside that range may be further off."], "values": {"sites": {"Au": {"isomer_shift_mm_per_s": null, "quadrupole_splitting_mm_per_s": -1.25, "Vzz_1e21_V_per_m2": -11.7, "asymmetry": 0, "Vzz_axis": "along c (towards a neighbouring Ca)"}}}, "structure": {"cell": {"a": 7.673, "c": 14.276}, "sites": [["Ca", "4c", 0, 0, 0], ["Ca", "16l", 0.1709, 0.6709, 0.1375], ["Pt", "8h", 0.3729, 0.8729, 0], ["Au", "4a", 0, 0, 0.25]], "relaxed_in": "r²SCAN", "starting_structure": "a calculated one from the Alexandria database"}, "ground_state": {"method": "r²SCAN", "program": "dft", "energy_above_hull_meV_per_atom": 0, "magnetic_order": "none"}, "notes_on_the_results": {"notes": ["The parameters are for atoms at rest. Velocities are for the γ ray of 77.3 keV. The splitting has the sign of eQVzz, for the ground level's tabulated quadrupole moment Q of +547 mb (Stone, IAEA, INDC(NDS)-0833, 2021).", "At Au the isomer shift comes out as +6.03 mm/s.", "By Löwdin's projections in the DFT code, Au's d orbitals hold 9.72 electrons, and dxy + dx²−y² − (dxz + dyz)/2 − dz² is 0.00, with z along the axis of Vzz. These counts move charge from anions to cations, so they compare only between sites with like neighbours, and to about 0.03 electron. A positive imbalance makes Vzz more positive, but uneven p orbitals, which aren't counted, often outweigh it.", "The isomer shift is against a source in Pt, from the density at the nucleus by a straight line that is fitted to the measured shifts of 12 sites. It misses those by nearly a fifth of their range, so the shift isn't given as a value."]}, "run_times": {"this_property": ["r²SCAN single point with electric field gradients (16 atoms, 432 k-points): 72 s on 4 vCPUs (Intel Xeon).", "r²SCAN single point with electric field gradients on a coarser k-mesh as a check (16 atoms, 245 k-points): 60 s on 4 vCPUs (Intel Xeon).", "r²SCAN single point (16 atoms, 245 k-points): 18 s on 16 vCPUs (AMD EPYC).", "Together these used 14 vCPU-minutes."]}}